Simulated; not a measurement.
{"material": "CuAl₂ on CdZnTe₂(001)", "family": "metallic compounds on III–V and II–VI semiconductors", "design": {"semiconductor": "CdZnTe2", "face": "(001)", "contact": "CuAl2"}, "name": "CuAl₂ on CdZnTe₂(001)", "semiconductor": "CdZnTe2", "semiconductor_face": "(001)", "contact": "CuAl2", "contact_structure": "relaxed from COD 9012196", "contact_space_group": "I4/mcm", "spin": "none, so any magnetic order is left out", "terminating_element": null, "segregated_element": null, "method": "Periodic cells of alternating semiconductor and contact, each with two interfaces and its own orientation of the contact, which takes the strain. The learned potential PET-MAD chose each cell's endings and arrangement. Our DFT code then relaxed all but the semiconductor's middle in r²SCAN (PAW, 480 eV). A barrier joins r²SCAN's Fermi level to the bulk's HSE06 band edges through the electrostatic potential in that middle, with spin–orbit coupling in the valence edge. It and the interface energy are means of the cell's two interfaces. The interface energy is against the bulk semiconductor and the strained contact, whose strain energy is the learned potential's, at the chemical potentials given, which are in the middle of any range that is left free, and against the pure element for any added atoms. That with no reservoir has each cell at the potentials that favour it least, of those that the two crystals allow with the difference between the two mixed elements held as given. A relaxation has settled once its forces are under 0.12 eV/Å and the next step promises under 0.03 eV, or once they are under 0.35 eV/Å and two steps have gained under 0.03 eV.", "check_against_measurements": {"summary": "This method failed its comparison with measurements on such contacts. Against 47 published barriers of cleanly laid contacts on III–V crystals, nearly all pure metals and two on an antimony-covered face, it was 0.30 eV off (root mean square), and 0.19 eV too low on average. The difference between two contacts on one crystal was 0.22 eV off, which is worse than the 0.17 eV of predicting none, though the difference between two semiconductors under one metal did beat that. These compounds, the ordered alloys and interface energies are unchecked. So these values are this method's, and aren't known to be a real contact's.", "properties": {}}, "notes": ["every interface is clean and at 0 K; the search lets the outer 3 to 4 Å of each crystal mix, which for a reactive metal can take up most or all of the contact, as that may be only 11 Å thick", "the search is short and can miss the lowest arrangement, and the barriers have no image lowering or band bending", "the k-mesh is shifted to leave out the zone's centre, so states at a band's very edge aren't sampled; a negative barrier means that the Fermi level lies in the band, and its size is rough", "VASP supplied the band edges' small steps from the k-mesh to the true extrema, and the spin–orbit shift", "the two mixed elements' chemical potentials differ as the energies of formation of CdTe and ZnTe do, or as nearly as the contact allows", "CdZnTe₂ is an ordered crystal, which stands for the alloy with equal parts", "a parent compound's calculated gap is 0.2 to 0.4 eV too narrow, so this crystal's is probably narrower than the real alloy's", "the comparison with measurements above has no II–VI crystal; in a separate one, electron barriers on ZnS, ZnTe and CdTe were nearly 0.4 eV too low"], "caution": "Some of these results are doubtful; see the notes after them.", "electron_barrier_eV": 0.22, "hole_barrier_eV": 1.25, "hse06_band_gap_eV": 1.48, "interface_energy_J_per_m2": 0.74, "interface_energy_with_no_reservoir_J_per_m2": 1.05, "values_are": "means over the cells", "cells_without_a_result": 0, "barrier_standard_error_eV": 0.1, "barrier_standard_error_is": "from these cells' scatter", "chemical_potentials_against_the_elements_eV": {"Cd": -0.56, "Zn": -0.56, "Te": -0.56, "Cu": -0.24, "Al": -0.12}, "cells": [{"contact_face": "(211)", "contact_strains_percent": [6.9, 1.3], "area_angstrom2": 79.8, "formula": "Al47Cd16Cu21Te36Zn16", "electron_barrier_eV": 0.39, "hole_barrier_eV": 1.09, "interface_energy_J_per_m2": 0.83, "k_mesh": [4, 4, 1], "largest_force_eV_per_angstrom": 0.044, "relaxation_settled": true, "thickest_mixed_layer_angstrom": 0.0, "contact_atoms": 68, "contact_atoms_over_3.6_angstrom_from_the_semiconductors": 50, "structure_from_the_learned_potential": {"lattice_angstrom": [[-8.936, 0.0, 0.0], [-4.468, -8.936, 0.0], [1.053, 2.692, 41.114]], "species": ["Al", "Al", "Al", "Al", "Al", "Al", "Al", "Al", "Cu", "Cu", "Cu", "Cu", "Al", "Al", "Al", "Al", "Al", "Al", "Al", "Al", "Te", "Te", "Te", "Te", "Cd", "Cd", "Cd", "Cd", "Te", "Te", "Te", "Te", "Zn", "Zn", "Zn", "Zn", "Te", "Te", "Te", "Te", "Cd", "Cd", "Cd", "Cd", "Te", "Te", "Te", "Te", "Zn", "Zn", "Zn", "Zn", "Te", "Te", "Te", "Te", "Cd", "Cd", "Cd", "Cd", "Te", "Te", "Te", "Te", "Zn", "Zn", "Zn", "Zn", "Te", "Te", "Te", "Te", "Cd", "Cd", "Cd", "Cd", "Te", "Te", "Te", "Te", "Zn", "Zn", "Zn", "Zn", "Te", "Te", "Te", "Te", "Al", "Cu", "Al", "Al", "Al", "Al", "Al", "Cu", "Al", "Cu", "Cu", "Cu", "Al", "Al", "Al", "Al", "Al", "Al", "Al", "Al", "Cu", "Cu", "Cu", "Cu", "Al", "Al", "Al", "Al", "Al", "Al", "Al", "Al", "Cu", "Cu", "Cu", "Cu", "Al", "Al", "Al", "Al", "Al", "Al", "Al", "Al", "Cu", "Cu", "Cu", "Cu"], "cartesian_positions_angstrom": [[-5.53, -6.922, -17.483], [-7.784, -2.465, -17.489], [-1.985, -3.87, -17.12], [-8.653, -8.347, -17.107], [-4.813, -3.841, -17.11], [-11.472, -8.317, -17.127], [-1.161, -0.777, -16.549], [-7.843, -5.244, -16.538], [-3.317, -5.914, -16.401], [-5.587, -1.451, -16.373], [-7.861, -1.127, -15.32], [-5.589, -5.605, -15.303], [-9.988, -6.328, -15.203], [-3.361, -1.821, -15.192], [-9.306, -3.188, -15.14], [-7.004, -7.663, -15.123], [-4.31, -7.748, -15.076], [-6.627, -3.287, -15.037], [-3.398, -4.325, -14.493], [-9.921, -8.822, -14.447], [-3.121, -0.003, -12.742], [-5.768, -4.445, -12.708], [-10.33, -4.552, -12.701], [-7.506, -0.069, -12.673], [-6.756, -6.678, -11.088], [-2.218, -2.298, -11.089], [-11.182, -6.779, -11.021], [-6.649, -2.258, -10.997], [-4.51, -6.703, -9.327], [-8.932, -2.236, -9.314], [-4.413, -2.225, -9.287], [-8.945, -6.694, -9.29], [-8.941, -4.455, -7.814], [-4.468, -4.475, -7.821], [-4.456, 0.012, -7.808], [0.001, 0.004, -7.826], [-2.234, -4.468, -6.376], [-6.702, -4.468, -6.376], [-6.702, 0.0, -6.376], [-2.234, 0.0, -6.376], [-11.169, -6.702, -4.653], [-6.702, -6.702, -4.653], [-6.702, -2.234, -4.653], [-2.234, -2.234, -4.653], [-8.936, -6.702, -2.929], [-4.468, -6.702, -2.929], [-4.468, -2.234, -2.929], [-8.936, -2.234, -2.929], [-8.936, -4.468, -1.464], [-4.468, -4.468, -1.464], [-4.468, 0.0, -1.464], [0.0, 0.0, -1.464], [-2.234, -4.468, 0.0], [-6.702, -4.468, 0.0], [-6.702, 0.0, 0.0], [-2.234, 0.0, 0.0], [-11.169, -6.702, 1.724], [-6.702, -6.702, 1.724], [-6.702, -2.234, 1.724], [-2.234, -2.234, 1.724], [-8.936, -6.702, 3.447], [-4.468, -6.702, 3.447], [-4.468, -2.234, 3.447], [-8.936, -2.234, 3.447], [-8.936, -4.468, 4.912], [-4.468, -4.468, 4.912], [-4.468, 0.0, 4.912], [0.0, 0.0, 4.912], [-2.234, -4.468, 6.376], [-6.702, -4.468, 6.376], [-6.702, 0.0, 6.376], [-2.234, 0.0, 6.376], [-11.146, -6.689, 8.086], [-6.701, -6.69, 8.076], [-6.712, -2.246, 8.081], [-2.21, -2.246, 8.078], [-4.459, -2.309, 9.796], [-4.467, -6.657, 9.82], [-8.915, -6.654, 9.846], [-8.934, -2.267, 9.861], [-4.381, -0.045, 11.16], [-4.449, -8.902, 11.209], [-4.478, -4.474, 11.345], [-8.969, -4.459, 11.377], [-11.088, -8.915, 12.557], [-2.208, -0.052, 12.643], [-2.287, -4.563, 12.947], [-6.718, -4.406, 12.948], [-6.564, -2.035, 14.291], [-2.224, -2.047, 14.325], [-10.294, -8.222, 15.16], [-7.584, -8.37, 15.151], [-3.811, -3.781, 15.294], [-6.721, -5.806, 15.374], [-8.937, -1.487, 15.401], [-11.291, -5.944, 15.511], [-9.803, -3.945, 15.53], [-4.518, -1.493, 15.576], [-6.768, -1.132, 16.625], [-4.604, -5.598, 16.661], [-9.039, -6.303, 16.726], [-2.352, -1.808, 16.871], [-12.088, -7.667, 17.206], [-5.948, -7.684, 17.22], [-5.381, -3.184, 17.45], [-8.11, -3.137, 17.46], [-4.564, -0.033, 17.63], [-2.453, -4.592, 17.666], [-9.035, -0.797, 17.79], [-6.823, -5.283, 17.802], [-2.315, -0.429, 18.948], [-9.071, -4.924, 18.916], [-6.792, -1.157, 19.152], [-4.607, -5.668, 19.176], [-10.524, -6.992, 19.386], [-3.741, -2.483, 19.512], [-9.806, -2.489, 19.632], [-7.594, -6.966, 19.557], [-4.546, -8.326, 19.877], [-6.798, -3.868, 19.909], [-4.555, -0.106, 20.086], [-2.319, -4.588, 20.102], [-11.24, -8.667, 21.183], [-4.533, -4.206, 21.202], [-2.307, -0.48, 21.421], [-9.009, -4.968, 21.414], [-5.981, -6.286, 21.722], [-8.194, -1.802, 21.749], [-5.298, -1.798, 21.865], [-11.999, -6.284, 21.847], [-8.992, -7.618, 22.161], [-2.272, -3.147, 22.157], [-4.521, -8.326, 22.388], [-6.738, -3.861, 22.39], [-6.789, -7.999, 23.45], [-8.988, -3.534, 23.45]]}, "structure_relaxed_in_r2scan": {"lattice_angstrom": [[-8.936, 0.0, 0.0], [-4.468, -8.936, 0.0], [1.105, 2.684, 41.144]], "species": ["Al", "Al", "Al", "Al", "Al", "Al", "Al", "Al", "Cu", "Cu", "Cu", "Cu", "Al", "Al", "Al", "Al", "Al", "Al", "Al", "Al", "Te", "Te", "Te", "Te", "Cd", "Cd", "Cd", "Cd", "Te", "Te", "Te", "Te", "Zn", "Zn", "Zn", "Zn", "Te", "Te", "Te", "Te", "Cd", "Cd", "Cd", "Cd", "Te", "Te", "Te", "Te", "Zn", "Zn", "Zn", "Zn", "Te", "Te", "Te", "Te", "Cd", "Cd", "Cd", "Cd", "Te", "Te", "Te", "Te", "Zn", "Zn", "Zn", "Zn", "Te", "Te", "Te", "Te", "Cd", "Cd", "Cd", "Cd", "Te", "Te", "Te", "Te", "Zn", "Zn", "Zn", "Zn", "Te", "Te", "Te", "Te", "Al", "Cu", "Al", "Al", "Al", "Al", "Al", "Cu", "Al", "Cu", "Cu", "Cu", "Al", "Al", "Al", "Al", "Al", "Al", "Al", "Al", "Cu", "Cu", "Cu", "Cu", "Al", "Al", "Al", "Al", "Al", "Al", "Al", "Al", "Cu", "Cu", "Cu", "Cu", "Al", "Al", "Al", "Al", "Al", "Al", "Al", "Al", "Cu", "Cu", "Cu", "Cu"], "cartesian_positions_angstrom": [[-5.556, -6.915, -17.507], [-7.805, -2.438, -17.513], [-2.001, -3.862, -17.153], [-8.659, -8.331, -17.134], [-4.798, -3.857, -17.132], [-11.464, -8.339, -17.143], [-1.124, -0.772, -16.618], [-7.832, -5.247, -16.603], [-3.323, -5.924, -16.425], [-5.566, -1.45, -16.392], [-7.838, -1.146, -15.316], [-5.581, -5.623, -15.3], [-9.993, -6.288, -15.27], [-3.323, -1.846, -15.264], [-9.268, -3.22, -15.191], [-6.969, -7.724, -15.15], [-4.295, -7.775, -15.12], [-6.602, -3.309, -15.07], [-3.333, -4.332, -14.519], [-9.914, -8.789, -14.477], [-3.124, -0.036, -12.722], [-5.763, -4.443, -12.696], [-10.339, -4.556, -12.631], [-7.47, -0.035, -12.659], [-6.778, -6.668, -11.127], [-2.239, -2.301, -11.081], [-11.197, -6.75, -10.992], [-6.672, -2.258, -11.013], [-4.536, -6.704, -9.316], [-8.937, -2.235, -9.302], [-4.437, -2.229, -9.277], [-8.94, -6.699, -9.276], [-8.942, -4.458, -7.831], [-4.474, -4.478, -7.838], [-4.457, 0.006, -7.824], [0.002, 0.006, -7.843], [-2.234, -4.468, -6.376], [-6.702, -4.468, -6.376], [-6.702, 0.0, -6.376], [-2.234, 0.0, -6.376], [-11.169, -6.702, -4.653], [-6.702, -6.702, -4.653], [-6.702, -2.234, -4.653], [-2.234, -2.234, -4.653], [-8.936, -6.702, -2.929], [-4.468, -6.702, -2.929], [-4.468, -2.234, -2.929], [-8.936, -2.234, -2.929], [-8.936, -4.468, -1.464], [-4.468, -4.468, -1.464], [-4.468, 0.0, -1.464], [0.0, 0.0, -1.464], [-2.234, -4.468, 0.0], [-6.702, -4.468, 0.0], [-6.702, 0.0, 0.0], [-2.234, 0.0, 0.0], [-11.169, -6.702, 1.724], [-6.702, -6.702, 1.724], [-6.702, -2.234, 1.724], [-2.234, -2.234, 1.724], [-8.936, -6.702, 3.447], [-4.468, -6.702, 3.447], [-4.468, -2.234, 3.447], [-8.936, -2.234, 3.447], [-8.936, -4.468, 4.912], [-4.468, -4.468, 4.912], [-4.468, 0.0, 4.912], [0.0, 0.0, 4.912], [-2.234, -4.468, 6.376], [-6.702, -4.468, 6.376], [-6.702, 0.0, 6.376], [-2.234, 0.0, 6.376], [-11.158, -6.689, 8.107], [-6.707, -6.688, 8.094], [-6.716, -2.247, 8.102], [-2.219, -2.248, 8.1], [-4.467, -2.312, 9.8], [-4.475, -6.654, 9.819], [-8.925, -6.646, 9.833], [-8.937, -2.276, 9.849], [-4.397, -0.034, 11.159], [-4.462, -8.911, 11.214], [-4.492, -4.477, 11.378], [-8.969, -4.46, 11.401], [-11.107, -8.917, 12.558], [-2.221, -0.037, 12.623], [-2.288, -4.569, 12.95], [-6.731, -4.418, 12.965], [-6.58, -2.03, 14.284], [-2.269, -2.009, 14.322], [-10.292, -8.221, 15.184], [-7.587, -8.421, 15.179], [-3.787, -3.766, 15.337], [-6.716, -5.869, 15.368], [-8.974, -1.486, 15.391], [-11.278, -5.949, 15.512], [-9.864, -3.919, 15.552], [-4.554, -1.491, 15.566], [-6.802, -1.137, 16.617], [-4.61, -5.618, 16.647], [-9.035, -6.308, 16.772], [-2.372, -1.819, 16.886], [-12.084, -7.656, 17.227], [-5.951, -7.684, 17.264], [-5.389, -3.152, 17.461], [-8.129, -3.151, 17.425], [-4.558, -0.031, 17.617], [-2.458, -4.604, 17.672], [-9.04, -0.801, 17.779], [-6.831, -5.279, 17.774], [-2.313, -0.427, 18.956], [-9.066, -4.902, 18.922], [-6.803, -1.175, 19.159], [-4.587, -5.645, 19.156], [-10.505, -6.994, 19.41], [-3.742, -2.493, 19.512], [-9.785, -2.481, 19.617], [-7.597, -6.943, 19.553], [-4.536, -8.324, 19.852], [-6.794, -3.901, 19.887], [-4.55, -0.107, 20.073], [-2.307, -4.591, 20.11], [-11.226, -8.678, 21.186], [-4.513, -4.211, 21.201], [-2.273, -0.49, 21.422], [-8.991, -4.964, 21.413], [-5.975, -6.283, 21.73], [-8.186, -1.814, 21.76], [-5.277, -1.787, 21.881], [-11.982, -6.273, 21.864], [-8.965, -7.622, 22.163], [-2.252, -3.152, 22.167], [-4.504, -8.328, 22.366], [-6.713, -3.873, 22.379], [-6.75, -8.0, 23.43], [-8.962, -3.537, 23.426]]}}, {"contact_face": "(001)", "contact_strains_percent": [5.4, 5.2], "area_angstrom2": 39.9, "formula": "Al24Cd8Cu10Te18Zn8", "electron_barrier_eV": 0.04, "hole_barrier_eV": 1.44, "interface_energy_J_per_m2": 0.73, "k_mesh": [4, 4, 1], "largest_force_eV_per_angstrom": 0.096, "relaxation_settled": true, "thickest_mixed_layer_angstrom": 0.0, "contact_atoms": 34, "contact_atoms_over_3.6_angstrom_from_the_semiconductors": 26, "structure_from_the_learned_potential": {"lattice_angstrom": [[4.468, 4.468, 0.0], [-4.468, 4.468, 0.0], [0.127, -0.107, 41.301]], "species": ["Al", "Al", "Al", "Al", "Cu", "Cu", "Al", "Al", "Al", "Al", "Te", "Te", "Cd", "Cd", "Te", "Te", "Zn", "Zn", "Te", "Te", "Cd", "Cd", "Te", "Te", "Zn", "Zn", "Te", "Te", "Cd", "Cd", "Te", "Te", "Zn", "Zn", "Te", "Te", "Cd", "Cd", "Te", "Te", "Zn", "Zn", "Te", "Te", "Al", "Al", "Al", "Al", "Cu", "Cu", "Al", "Al", "Al", "Al", "Cu", "Cu", "Al", "Al", "Al", "Al", "Cu", "Cu", "Al", "Al", "Al", "Al", "Cu", "Cu"], "cartesian_positions_angstrom": [[0.785, 4.46, -17.466], [-2.303, 5.828, -17.273], [-2.308, 3.152, -17.271], [3.523, 4.486, -17.166], [-0.497, 2.124, -15.812], [-0.497, 6.87, -15.808], [1.637, 5.898, -15.212], [-0.936, 4.502, -15.172], [1.639, 3.066, -15.185], [4.348, 4.501, -14.513], [-2.391, 4.488, -12.841], [2.208, 4.478, -12.724], [-2.223, 2.308, -11.007], [-2.217, 6.662, -10.998], [0.005, 2.242, -9.312], [0.01, 6.698, -9.307], [-0.003, 0.003, -7.819], [0.005, 4.468, -7.812], [2.234, 4.468, -6.376], [-2.234, 4.468, -6.376], [2.234, 2.234, -4.653], [2.234, 6.702, -4.653], [0.0, 6.702, -2.929], [0.0, 2.234, -2.929], [0.0, 0.0, -1.464], [0.0, 4.468, -1.464], [2.234, 4.468, 0.0], [-2.234, 4.468, 0.0], [2.234, 2.234, 1.724], [2.234, 6.702, 1.724], [0.0, 6.702, 3.447], [0.0, 2.234, 3.447], [0.0, 0.0, 4.912], [0.0, 4.468, 4.912], [2.234, 4.468, 6.376], [-2.234, 4.468, 6.376], [2.24, 2.238, 8.067], [2.239, 6.698, 8.077], [-0.004, 6.681, 9.832], [0.012, 2.211, 9.83], [-0.043, 4.444, 11.254], [-4.421, 4.445, 11.26], [2.233, 4.497, 12.727], [-2.231, 4.355, 12.823], [2.238, 6.632, 14.516], [-2.226, 5.775, 15.171], [3.663, 3.877, 15.191], [0.818, 3.877, 15.205], [-0.134, 1.744, 15.804], [0.143, 6.213, 15.807], [2.244, 5.772, 17.157], [-3.57, 4.414, 17.271], [-0.898, 4.42, 17.277], [2.243, 3.032, 17.463], [0.042, 6.678, 18.241], [-0.031, 2.213, 18.237], [-2.233, 2.959, 19.486], [0.828, 4.402, 19.509], [3.644, 4.401, 19.512], [-2.236, 5.736, 19.55], [-0.013, 2.12, 20.648], [0.008, 6.604, 20.652], [2.274, 2.959, 21.781], [-3.631, 4.362, 21.812], [-0.853, 4.362, 21.754], [2.273, 5.772, 21.794], [0.087, 6.632, 23.063], [0.081, 2.095, 23.054]]}, "structure_relaxed_in_r2scan": {"lattice_angstrom": [[4.468, 4.468, 0.0], [-4.468, 4.468, 0.0], [0.326, -0.203, 41.523]], "species": ["Al", "Al", "Al", "Al", "Cu", "Cu", "Al", "Al", "Al", "Al", "Te", "Te", "Cd", "Cd", "Te", "Te", "Zn", "Zn", "Te", "Te", "Cd", "Cd", "Te", "Te", "Zn", "Zn", "Te", "Te", "Cd", "Cd", "Te", "Te", "Zn", "Zn", "Te", "Te", "Cd", "Cd", "Te", "Te", "Zn", "Zn", "Te", "Te", "Al", "Al", "Al", "Al", "Cu", "Cu", "Al", "Al", "Al", "Al", "Cu", "Cu", "Al", "Al", "Al", "Al", "Cu", "Cu", "Al", "Al", "Al", "Al", "Cu", "Cu"], "cartesian_positions_angstrom": [[0.595, 4.503, -17.541], [-2.507, 5.871, -17.296], [-2.503, 3.167, -17.288], [3.412, 4.513, -17.26], [-0.437, 2.178, -15.897], [-0.446, 6.866, -15.908], [1.691, 5.832, -15.264], [-0.866, 4.528, -15.152], [1.694, 3.186, -15.213], [4.245, 4.525, -14.569], [-2.411, 4.456, -12.902], [2.301, 4.428, -12.591], [-2.196, 2.31, -11.015], [-2.179, 6.583, -10.991], [0.03, 2.229, -9.286], [0.043, 6.678, -9.272], [-0.012, -0.008, -7.836], [0.015, 4.452, -7.822], [2.234, 4.468, -6.376], [-2.234, 4.468, -6.376], [2.234, 2.234, -4.653], [2.234, 6.702, -4.653], [0.0, 6.702, -2.929], [0.0, 2.234, -2.929], [0.0, 0.0, -1.464], [0.0, 4.468, -1.464], [2.234, 4.468, 0.0], [-2.234, 4.468, 0.0], [2.234, 2.234, 1.724], [2.234, 6.702, 1.724], [0.0, 6.702, 3.447], [0.0, 2.234, 3.447], [0.0, 0.0, 4.912], [0.0, 4.468, 4.912], [2.234, 4.468, 6.376], [-2.234, 4.468, 6.376], [2.214, 2.245, 8.074], [2.214, 6.691, 8.094], [-0.036, 6.728, 9.794], [-0.009, 2.252, 9.796], [-0.096, 4.491, 11.233], [-4.428, 4.489, 11.248], [2.192, 4.586, 12.578], [-2.26, 4.367, 12.846], [2.229, 6.568, 14.512], [-2.233, 5.88, 15.135], [3.552, 3.983, 15.202], [0.893, 3.983, 15.199], [-0.124, 1.848, 15.814], [0.116, 6.323, 15.839], [2.238, 5.765, 17.188], [-3.594, 4.324, 17.229], [-0.887, 4.334, 17.262], [2.248, 2.956, 17.495], [0.042, 6.583, 18.295], [-0.017, 2.122, 18.276], [-2.218, 2.902, 19.587], [0.779, 4.359, 19.564], [3.733, 4.362, 19.553], [-2.222, 5.678, 19.631], [0.024, 2.092, 20.715], [0.032, 6.568, 20.722], [2.296, 2.84, 21.9], [-3.624, 4.32, 21.869], [-0.839, 4.32, 21.844], [2.297, 5.804, 21.909], [0.061, 6.57, 23.154], [0.06, 2.049, 23.157]]}}, {"contact_face": "(110)", "contact_strains_percent": [5.4, -6.9], "area_angstrom2": 79.8, "formula": "Al56Cd16Cu24Te36Zn16", "electron_barrier_eV": 0.25, "hole_barrier_eV": 1.23, "interface_energy_J_per_m2": 0.66, "rough_electron_barriers_at_the_semiconductors_upper_and_lower_faces_from_the_field_in_its_middle_eV": [0.15, 0.35], "k_mesh": [4, 4, 1], "largest_force_eV_per_angstrom": 0.022, "relaxation_settled": true, "thickest_mixed_layer_angstrom": 0.0, "contact_atoms": 80, "contact_atoms_over_3.6_angstrom_from_the_semiconductors": 64, "structure_from_the_learned_potential": {"lattice_angstrom": [[8.936, 0.0, 0.0], [0.0, 8.936, 0.0], [0.336, -0.001, 42.72]], "species": ["Al", "Al", "Al", "Al", "Cu", "Cu", "Cu", "Cu", "Cu", "Cu", "Cu", "Cu", "Al", "Al", "Al", "Al", "Al", "Al", "Al", "Al", "Al", "Al", "Al", "Al", "Te", "Te", "Te", "Te", "Cd", "Cd", "Cd", "Cd", "Te", "Te", "Te", "Te", "Zn", "Zn", "Zn", "Zn", "Te", "Te", "Te", "Te", "Cd", "Cd", "Cd", "Cd", "Te", "Te", "Te", "Te", "Zn", "Zn", "Zn", "Zn", "Te", "Te", "Te", "Te", "Cd", "Cd", "Cd", "Cd", "Te", "Te", "Te", "Te", "Zn", "Zn", "Zn", "Zn", "Te", "Te", "Te", "Te", "Cd", "Cd", "Cd", "Cd", "Te", "Te", "Te", "Te", "Zn", "Zn", "Zn", "Zn", "Te", "Te", "Te", "Te", "Al", "Al", "Al", "Al", "Al", "Al", "Al", "Al", "Al", "Al", "Al", "Al", "Cu", "Cu", "Cu", "Cu", "Cu", "Cu", "Cu", "Cu", "Al", "Al", "Al", "Al", "Al", "Al", "Al", "Al", "Al", "Al", "Al", "Al", "Al", "Al", "Al", "Al", "Cu", "Cu", "Cu", "Cu", "Cu", "Cu", "Cu", "Cu", "Al", "Al", "Al", "Al", "Al", "Al", "Al", "Al", "Al", "Al", "Al", "Al"], "cartesian_positions_angstrom": [[8.588, 3.326, -17.886], [8.589, 7.794, -17.886], [4.118, 1.143, -17.883], [4.122, 5.611, -17.883], [1.886, 6.701, -17.129], [1.88, 2.233, -17.129], [6.36, 6.705, -17.127], [6.354, 2.238, -17.126], [6.342, 4.469, -17.09], [1.875, 8.936, -17.09], [1.879, 4.469, -17.09], [6.338, 8.937, -17.089], [4.102, 3.378, -16.174], [4.101, 7.846, -16.174], [8.573, 5.56, -16.176], [8.571, 1.093, -16.176], [5.415, 5.62, -15.064], [5.411, 1.151, -15.063], [0.95, 7.791, -15.06], [0.948, 3.325, -15.06], [7.266, 7.81, -15.031], [7.265, 3.341, -15.031], [2.796, 5.6, -15.03], [2.792, 1.133, -15.03], [6.188, 8.8, -12.717], [6.189, 4.332, -12.717], [1.718, 4.606, -12.714], [1.715, 0.139, -12.713], [2.342, 2.406, -11.028], [2.341, 6.874, -11.028], [6.811, 2.066, -11.03], [6.81, 6.534, -11.029], [0.056, 2.258, -9.304], [0.056, 6.725, -9.304], [4.524, 2.213, -9.305], [4.523, 6.681, -9.305], [-0.0, 0.021, -7.822], [-0.0, 4.488, -7.822], [4.468, -0.018, -7.822], [4.468, 4.45, -7.822], [6.702, 8.936, -6.376], [6.702, 4.468, -6.376], [2.234, 0.0, -6.376], [2.234, 4.468, -6.376], [6.702, 6.702, -4.653], [6.702, 2.234, -4.653], [2.234, 6.702, -4.653], [2.234, 2.234, -4.653], [8.936, 6.702, -2.929], [0.0, 2.234, -2.929], [4.468, 6.702, -2.929], [4.468, 2.234, -2.929], [0.0, 0.0, -1.464], [0.0, 4.468, -1.464], [4.468, 0.0, -1.464], [4.468, 4.468, -1.464], [6.702, 8.936, 0.0], [6.702, 4.468, 0.0], [2.234, 0.0, 0.0], [2.234, 4.468, 0.0], [6.702, 6.702, 1.724], [6.702, 2.234, 1.724], [2.234, 6.702, 1.724], [2.234, 2.234, 1.724], [8.936, 6.702, 3.447], [0.0, 2.234, 3.447], [4.468, 6.702, 3.447], [4.468, 2.234, 3.447], [0.0, 0.0, 4.912], [0.0, 4.468, 4.912], [4.468, 0.0, 4.912], [4.468, 4.468, 4.912], [6.702, 8.936, 6.376], [6.702, 4.468, 6.376], [2.234, 0.0, 6.376], [2.234, 4.468, 6.376], [6.709, 6.702, 8.078], [6.709, 2.234, 8.078], [2.239, 6.702, 8.077], [2.239, 2.234, 8.077], [4.472, 6.945, 9.826], [8.941, 6.444, 9.827], [0.005, 1.976, 9.827], [4.472, 2.478, 9.825], [4.472, 4.761, 11.274], [8.938, 4.16, 11.277], [4.472, 0.293, 11.273], [8.939, 8.627, 11.277], [2.236, 4.467, 12.734], [2.237, -0.002, 12.733], [6.701, 4.45, 12.734], [6.702, 8.921, 12.733], [3.142, 7.772, 15.048], [1.3, 5.619, 15.05], [7.608, 5.62, 15.049], [3.145, 3.308, 15.048], [7.614, 1.15, 15.049], [1.308, 1.154, 15.051], [5.772, 7.772, 15.052], [5.775, 3.301, 15.052], [4.46, 1.071, 16.158], [4.458, 5.539, 16.159], [8.929, 7.853, 16.162], [8.929, 3.385, 16.162], [2.226, 8.931, 17.093], [2.221, 4.463, 17.092], [6.687, 8.932, 17.094], [6.683, 4.464, 17.094], [2.22, 6.696, 17.101], [6.696, 6.698, 17.104], [6.708, 2.23, 17.104], [2.233, 2.229, 17.104], [4.463, 3.317, 17.872], [8.932, 1.139, 17.872], [8.926, 5.607, 17.872], [4.459, 7.785, 17.872], [3.096, 1.104, 19.225], [7.561, 7.825, 19.225], [3.092, 5.573, 19.223], [7.562, 3.358, 19.226], [1.362, 7.824, 19.226], [5.829, 5.573, 19.228], [1.363, 3.355, 19.226], [5.832, 1.106, 19.227], [8.931, 1.117, 20.559], [4.463, 7.813, 20.558], [8.93, 5.584, 20.559], [4.464, 3.345, 20.558], [2.228, 2.231, 21.353], [6.693, 8.934, 21.358], [2.227, 6.699, 21.352], [6.693, 4.466, 21.358], [2.226, 8.932, 21.358], [6.694, 6.699, 21.354], [2.226, 4.465, 21.357], [6.694, 2.232, 21.354], [4.461, 1.117, 22.146], [8.929, 7.814, 22.145], [4.461, 5.584, 22.146], [8.929, 3.346, 22.145], [3.092, 3.358, 23.49], [7.558, 1.108, 23.492], [3.092, 7.827, 23.49], [7.56, 5.575, 23.49], [1.358, 1.107, 23.483], [5.827, 7.826, 23.485], [1.36, 5.575, 23.483], [5.826, 3.358, 23.485]]}, "structure_relaxed_in_r2scan": {"lattice_angstrom": [[8.936, 0.0, 0.0], [0.0, 8.936, 0.0], [0.349, -0.004, 42.699]], "species": ["Al", "Al", "Al", "Al", "Cu", "Cu", "Cu", "Cu", "Cu", "Cu", "Cu", "Cu", "Al", "Al", "Al", "Al", "Al", "Al", "Al", "Al", "Al", "Al", "Al", "Al", "Te", "Te", "Te", "Te", "Cd", "Cd", "Cd", "Cd", "Te", "Te", "Te", "Te", "Zn", "Zn", "Zn", "Zn", "Te", "Te", "Te", "Te", "Cd", "Cd", "Cd", "Cd", "Te", "Te", "Te", "Te", "Zn", "Zn", "Zn", "Zn", "Te", "Te", "Te", "Te", "Cd", "Cd", "Cd", "Cd", "Te", "Te", "Te", "Te", "Zn", "Zn", "Zn", "Zn", "Te", "Te", "Te", "Te", "Cd", "Cd", "Cd", "Cd", "Te", "Te", "Te", "Te", "Zn", "Zn", "Zn", "Zn", "Te", "Te", "Te", "Te", "Al", "Al", "Al", "Al", "Al", "Al", "Al", "Al", "Al", "Al", "Al", "Al", "Cu", "Cu", "Cu", "Cu", "Cu", "Cu", "Cu", "Cu", "Al", "Al", "Al", "Al", "Al", "Al", "Al", "Al", "Al", "Al", "Al", "Al", "Al", "Al", "Al", "Al", "Cu", "Cu", "Cu", "Cu", "Cu", "Cu", "Cu", "Cu", "Al", "Al", "Al", "Al", "Al", "Al", "Al", "Al", "Al", "Al", "Al", "Al"], "cartesian_positions_angstrom": [[8.58, 3.324, -17.851], [8.581, 7.792, -17.851], [4.112, 1.147, -17.851], [4.113, 5.615, -17.851], [1.88, 6.701, -17.115], [1.879, 2.233, -17.115], [6.35, 6.706, -17.114], [6.349, 2.238, -17.113], [6.343, 4.47, -17.104], [1.876, 8.937, -17.104], [1.876, 4.469, -17.104], [6.343, 8.938, -17.104], [4.102, 3.372, -16.156], [4.102, 7.84, -16.155], [8.57, 5.567, -16.156], [8.57, 1.099, -16.156], [5.4, 5.614, -15.071], [5.398, 1.146, -15.071], [0.933, 7.794, -15.07], [0.932, 3.326, -15.07], [7.28, 7.81, -15.036], [7.28, 3.342, -15.036], [2.812, 5.597, -15.036], [2.811, 1.13, -15.036], [6.181, 8.794, -12.718], [6.181, 4.326, -12.718], [1.714, 4.612, -12.717], [1.712, 0.144, -12.717], [2.365, 2.414, -11.056], [2.364, 6.882, -11.056], [6.832, 2.056, -11.057], [6.832, 6.524, -11.057], [0.07, 2.258, -9.307], [0.069, 6.726, -9.307], [4.538, 2.21, -9.308], [4.537, 6.678, -9.308], [-0.005, 0.02, -7.845], [-0.005, 4.488, -7.845], [4.463, -0.02, -7.845], [4.463, 4.448, -7.845], [6.702, 8.936, -6.376], [6.702, 4.468, -6.376], [2.234, 0.0, -6.376], [2.234, 4.468, -6.376], [6.702, 6.702, -4.653], [6.702, 2.234, -4.653], [2.234, 6.702, -4.653], [2.234, 2.234, -4.653], [8.936, 6.702, -2.929], [0.0, 2.234, -2.929], [4.468, 6.702, -2.929], [4.468, 2.234, -2.929], [0.0, 0.0, -1.464], [0.0, 4.468, -1.464], [4.468, 0.0, -1.464], [4.468, 4.468, -1.464], [6.702, 8.936, 0.0], [6.702, 4.468, 0.0], [2.234, 0.0, 0.0], [2.234, 4.468, 0.0], [6.702, 6.702, 1.724], [6.702, 2.234, 1.724], [2.234, 6.702, 1.724], [2.234, 2.234, 1.724], [8.936, 6.702, 3.447], [0.0, 2.234, 3.447], [4.468, 6.702, 3.447], [4.468, 2.234, 3.447], [0.0, 0.0, 4.912], [0.0, 4.468, 4.912], [4.468, 0.0, 4.912], [4.468, 4.468, 4.912], [6.702, 8.936, 6.376], [6.702, 4.468, 6.376], [2.234, 0.0, 6.376], [2.234, 4.468, 6.376], [6.701, 6.702, 8.099], [6.701, 2.234, 8.099], [2.233, 6.702, 8.099], [2.232, 2.234, 8.098], [4.466, 6.93, 9.816], [8.933, 6.466, 9.816], [-0.002, 1.998, 9.816], [4.465, 2.462, 9.816], [4.463, 4.748, 11.29], [8.931, 4.179, 11.291], [4.463, 0.28, 11.291], [8.931, 8.647, 11.291], [2.227, 4.466, 12.741], [2.228, -0.002, 12.742], [6.695, 4.46, 12.741], [6.695, 8.928, 12.741], [3.158, 7.774, 15.068], [1.287, 5.621, 15.068], [7.625, 5.621, 15.068], [3.158, 3.305, 15.068], [7.627, 1.153, 15.068], [1.289, 1.154, 15.069], [5.756, 7.773, 15.069], [5.756, 3.306, 15.07], [4.461, 1.079, 16.17], [4.46, 5.547, 16.17], [8.928, 7.848, 16.17], [8.928, 3.38, 16.17], [2.223, 8.931, 17.11], [2.223, 4.463, 17.109], [6.69, 8.932, 17.11], [6.691, 4.464, 17.11], [2.226, 6.696, 17.106], [6.695, 6.698, 17.108], [6.698, 2.23, 17.107], [2.229, 2.229, 17.108], [4.46, 3.312, 17.878], [8.928, 1.147, 17.879], [8.927, 5.615, 17.879], [4.459, 7.78, 17.878], [3.089, 1.093, 19.222], [7.557, 7.834, 19.222], [3.088, 5.561, 19.221], [7.557, 3.367, 19.222], [1.36, 7.832, 19.221], [5.827, 5.563, 19.222], [1.36, 3.364, 19.221], [5.828, 1.096, 19.221], [8.927, 1.122, 20.552], [4.459, 7.807, 20.552], [8.927, 5.59, 20.552], [4.46, 3.339, 20.552], [2.228, 2.23, 21.348], [6.692, 8.933, 21.355], [2.228, 6.698, 21.347], [6.692, 4.465, 21.355], [2.223, 8.932, 21.354], [6.695, 6.699, 21.348], [2.223, 4.464, 21.354], [6.696, 2.231, 21.348], [4.46, 1.118, 22.17], [8.928, 7.811, 22.17], [4.46, 5.586, 22.17], [8.928, 3.344, 22.17], [3.094, 3.363, 23.481], [7.562, 1.099, 23.482], [3.094, 7.831, 23.481], [7.562, 5.567, 23.482], [1.355, 1.098, 23.48], [5.823, 7.832, 23.481], [1.355, 5.566, 23.48], [5.823, 3.364, 23.481]]}}], "notes_on_the_results": {"notes": ["in cells 1, 2 and 3 the two interfaces together are rich in the semiconductor's anions, as the search could choose among a face's endings and add atoms; a real contact with fewer to draw on could have another barrier", "at electron barriers under 0.16 eV the Fermi level is inside r²SCAN's own conduction band, whose electrons may hold the barrier up", "the search could add or remove atoms at the chemical potentials given, as if from a reservoir, and the interface energy includes what that gained; had the two crystals been their only source, with pure elements left over or the alloy's proportions shifted, the same cells would give 1.05 J/m², or less if those elements reacted in turn", "along (001) this ordered alloy is a stack of pure planes, and the search tried only three of each face's four endings, so which parent compound's layer meets the contact, and a surplus of up to a plane, may come from that limit or from only a slight preference"]}, "run_times": ["structure search with the learned potential PET-MAD, 3 runs (68 to 148 atoms): 647 to 1,230 s each on 16 vCPUs (AMD EPYC).", "r²SCAN relaxation in our DFT code, 3 runs (68 to 148 atoms): 128 to 267 s each on 16 vCPUs (AMD EPYC, Intel Xeon).", "r²SCAN single point in our DFT code (136 atoms): 1,288 s on 16 vCPUs (AMD EPYC).", "r²SCAN single point in our DFT code (68 atoms): 45 s on 16 vCPUs (AMD EPYC).", "r²SCAN single point in our DFT code (148 atoms): 162 s on 60 vCPUs (Intel Xeon)."]}